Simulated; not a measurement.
{"formula": "InAsS4", "space_group": "I-4", "property": "electronic permittivity and Born charges", "method": {"name": "HSE06 perturbation theory, with the ions held, on the structure from r²SCAN+rVV10", "program": "dft", "known_error": "In our tests of HSE06 on 19 crystals without moments, the electronic permittivity was typically 2% from the measured one, and at worst 35% too low."}, "notes": ["Those differ slightly, which adds to the error of any difference between the runs, and can by itself fail a check.", "The indices and the reflectance, at normal incidence, hold well below the gap and above the vibrations, and the polarisability is by Clausius and Mossotti's relation. A single permittivity is a mean over directions, and the single index and the reflectance follow from the mean electronic permittivity. The principal indices are listed lowest first, and the birefringence is their spread.", "Tensors have x along a and y in the plane of a and b, and a Born tensor is that of the atom at its site's listed position, with a row for each direction of the field.", "The structure's stability wasn't tested in HSE06.", "The remaining notes are on the crystal's structure and ground state.", "The gap in r²SCAN+rVV10 is typically 20 to 30% too narrow, by our tests."], "structure": {"cell": {"a": 5.703, "c": 9.33}, "sites": [["In", "2a", 0, 0, 0], ["As", "2c", 0, 0.5, 0.25], ["S", "8g", 0.2063, 0.2518, 0.3744]], "relaxed_in": "r²SCAN+rVV10", "starting_structure": "a calculated one from the Alexandria database"}, "values": {"electronic_permittivity": 5.2, "refractive_index": 2.28, "principal_refractive_indices": [2.261, 2.261, 2.315], "birefringence": 0.054, "reflectance_below_the_gap": 0.152, "electronic_polarisability_Å3_per_formula_unit": 21.1, "electronic_permittivity_tensor": [[5.11, 0, 0], [0, 5.11, 0], [0, 0, 5.36]], "born_charges_e": [{"site": "In", "mean": 2.99, "tensor": [[2.94, 0.8, 0], [-0.8, 2.94, 0], [0, 0, 3.08]]}, {"site": "As", "mean": 2.83, "tensor": [[2.66, -0.94, 0], [0.94, 2.66, 0], [0, 0, 3.16]]}, {"site": "S", "mean": -1.45, "tensor": [[-1.81, 0.06, -0.61], [-0.01, -0.99, 0], [-0.71, -0.02, -1.56]]}]}, "ground_state": {"method": "r²SCAN+rVV10", "program": "dft", "energy_above_hull_meV_per_atom": 84, "magnetic_order": "none"}, "notes_on_the_results": {"notes": ["The field's first k-mesh was too coarse, so HSE06's response is from a finer one."]}, "run_times": {"this_property": ["HSE06 single point (6 atoms, 3×3×3 k-mesh): 8 s on 16 vCPUs (AMD EPYC).", "HSE06 DFPT permittivity and Born charges with their ground state (6 atoms, 3×3×3 k-mesh): 2.3 min on 16 vCPUs (AMD EPYC).", "HSE06 DFPT permittivity and Born charges with their ground state (6 atoms, 5×5×5 k-mesh, 6×6×6 k-mesh for the field's response in a reduced basis, 10×10×10 k-mesh for the sum of the electric susceptibility, 3×3×3 k-mesh for the exact exchange in that response): 7.3 min on 32 vCPUs (AMD EPYC).", "r²SCAN DFPT permittivity and Born charges with their ground state (6 atoms, 3×3×3 k-mesh): 31 s on 4 vCPUs (AMD EPYC).", "r²SCAN DFPT permittivity and Born charges with their ground state (6 atoms, 5×5×5 k-mesh, further k-points of its own for the field's response): 16 s on 4 vCPUs (Intel Xeon 6975P-C).", "Together these used 4.6 vCPU-hours."]}}